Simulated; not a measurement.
{"formula": "Na2Rh2SnO6", "space_group": "C2/m", "property": "electric field gradients and quadrupole couplings", "method": {"name": "r²SCAN", "program": "dft", "known_error": "In our tests on 74 crystals, 83 quadrupole couplings of various elements lay typically 10% from the measured ones, and within 25% four times in five, though small ones can be far off."}, "notes": ["The gradients are for atoms at rest. Vzz is the tensor's principal value of largest size. A coupling is the size of eQVzz/h, for the isotope's tabulated quadrupole moment Q (Stone, IAEA, INDC(NDS)-0833, 2021). A site's number counts its element's sites in the structure's order.", "Spin–orbit coupling is left out, which can move the gradients at and beside Sn. In our tests it moved some heavy elements' by next to nothing, and Bi's in Bi₂Se₃ by over half.", "The remaining notes are on the crystal's structure and ground state.", "In our tests on compounds of Rh, Ir, Pd, Pt or Au with oxygen or a halogen, the gap in r²SCAN was typically 30 to 50% narrower than HSE06's, which may itself be too wide."], "caution": "Some of these results are doubtful; see the notes after them.", "structure": {"cell": {"a": 5.345, "b": 9.353, "c": 5.719, "beta": 109.93}, "sites": [["Na", "4g", 0, 0.1734, 0], ["Rh", "4h", 0, 0.334, 0.5], ["Sn", "2c", 0, 0, 0.5], ["O", "4i", 0.2606, 0, 0.303], ["O", "8j", 0.2357, 0.171, 0.6943]], "relaxed_in": "r²SCAN", "starting_structure": "a calculated one from the Alexandria database"}, "values": {"sites": {"Na": {"Vzz_1e21_V_per_m2": 0.79, "asymmetry": 0.83, "Vzz_axis": "at 83° to its shortest bond (to O)", "isotope": "23Na", "quadrupole_coupling_size_MHz": 1.99, "highest_NQR_line_MHz": 1.1}, "Rh": {"Vzz_1e21_V_per_m2": -2.2, "asymmetry": 0.68}, "Sn": {"Vzz_1e21_V_per_m2": 10.4, "asymmetry": 0.32}, "O1": {"Vzz_1e21_V_per_m2": -4.4, "asymmetry": 0.05, "isotope": "17O", "quadrupole_coupling_size_MHz": 2.73, "highest_NQR_line_MHz": 0.817}, "O2": {"Vzz_1e21_V_per_m2": -5.02, "asymmetry": 0.33, "isotope": "17O", "quadrupole_coupling_size_MHz": 3.11, "highest_NQR_line_MHz": 0.912}}}, "ground_state": {"method": "r²SCAN", "program": "dft", "energy_above_hull_meV_per_atom": 12, "magnetic_order": "none"}, "notes_on_the_results": {"notes": ["Where the asymmetry is near 1, Vzz's sign and axis say little."]}, "run_times": {"this_property": ["r²SCAN single point with electric field gradients (11 atoms, 294 k-points): 11 s on 4 vCPUs (AMD EPYC)."]}}